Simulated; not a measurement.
{"formula": "NaBa4Sb3O12", "space_group": "Im-3m", "property": "relaxed structure and ground state", "method": {"name": "r²SCAN+D3", "program": "dft", "in_general": "The crystal is relaxed with density functional theory in a plane-wave PAW code, using r²SCAN+D3, with spin. That is r²SCAN, a meta-GGA functional, with the D3(BJ) correction for dispersion forces. DFT starts from a learned potential's guess (PET-MAD or PET-OMat) where that lies near the starting structure, and from the starting structure too where the guess goes far. A few collinear magnetic orders are tried wherever a moment survives, and the relaxation keeps the starting symmetry unless such an order lowers it. All this is at 0 K, for perfectly ordered crystals, without zero-point energy, spin–orbit coupling or a Hubbard U. D3 adds an attraction between pairs of atoms, whose strength goes by their elements and their numbers of neighbours. It is used with Becke–Johnson damping and without its three-body term. D4 has one, but its pair terms differ too, since they depend on charges and have other fitted numbers. In the binding between layers, chains or molecules, that difference outweighed the triples in about half of 38 crystals that we compared. For some elements the pairs' strength can change abruptly with the number of neighbours, which put steps of up to 75 meV per atom in the energies of their measured crystals as we scaled the cells. Such steps turned up with Cr, Mn, Fe, Co, Ni, Ge, Mo, Tc, Ru, Pd, In, Sn, W, Re, Tl and Pb, though seldom with some of them."}, "values": {"volume_Å3_per_atom": 14.13, "density_g_per_cm3": 6.64, "formation_energy_eV_per_atom": -2.433, "band_gap_eV": 2.64, "magnetic_order": "none"}, "structure": {"cell": {"a": 8.269}, "sites": [["Na", "2a", 0, 0, 0], ["Ba", "8c", 0.25, 0.25, 0.25], ["Sb", "6b", 0, 0.5, 0.5], ["O", "12d", 0.25, 0, 0.5], ["O", "12e", 0.2718, 0, 0]], "relaxed_in": "r²SCAN+D3", "starting_structure": "a measured one from the Crystallography Open Database", "before_relaxation": {"space_group": "Im-3m", "cell": {"a": 8.279}, "sites": [["Na", "2a", 0, 0, 0], ["Ba", "8c", 0.25, 0.25, 0.25], ["Sb", "6b", 0, 0.5, 0.5], ["O", "12d", 0.25, 0, 0.5], ["O", "12e", 0.2714, 0, 0]]}}, "measured": ["Measured at 298 K: a = 8.279 Å (Reis and Jacobson, Acta Crystallographica C, 1993; COD 2001366). The relaxed volume is 0.4% smaller. In the measured cell, the relaxed fractional coordinates put every atom within 0.01 Å of its measured place."], "notes_on_the_results": {"notes": ["Relaxed NaBa₄Sb₃O₁₂: space group Im-3m, 20 atoms in the primitive cell, 14.13 Å³ per atom, 6.64 g/cm³", "Neighbours: Na has 6 O at 2.25 Å [NaO₆ octahedron]. Ba has 12 O (6 at 2.92 and 6 at 2.93 Å) [BaO₁₂ cuboctahedron]. Sb has 6 O (2 at 1.89 and 4 at 2.07 Å) [SbO₆ octahedron]. O1 has 2 Sb at 2.07 Å (180° apart) and 4 Ba at 2.92 Å. O2 has 1 Sb at 1.89 Å, 1 Na at 2.25 Å and 4 Ba at 2.93 Å. The shortest Na–Ba distance is 3.58 Å and Ba–Sb 3.58 Å.", "Formation energy: −2.433 eV per atom, from bcc Na (space group Im-3m), bcc Ba (space group Im-3m), rhombohedral Sb (space group R-3m) and O₂ molecules.", "Magnetism: no moments survive from a start with parallel spins.", "Band gap (r²SCAN+D3): 2.64 eV. Whether it is direct is left open, since the calculated cell is nearly 4 copies of a smaller one, whose bands it folds together."]}, "run_times": {"this_calculation": ["r²SCAN+D3 single point, 2 runs (20 atoms): 16 s (32 k-points, spin-polarised) and 16 s (6×6×6 k-mesh) on 4 vCPUs.", "r²SCAN+D3 relaxation (20 atoms, 32 k-points, 4 steps): 32 s on 4 vCPUs (Intel Xeon).", "r²SCAN+D3 single point with band energies, 2 runs (20 atoms, 32 k-points): 11 s (bands at 4 k-points) and 17 s (bands at 19 k-points) on 4 vCPUs (Intel Xeon).", "s-dftd3, D3 dispersion energies at several volumes (20 atoms): 1 s on 4 vCPUs (AMD EPYC).", "Together these used 6.2 vCPU-minutes."]}}